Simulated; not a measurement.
{"formula": "PdPb2", "space_group": "I4/mcm", "property": "sound speeds, the Debye temperature, and rough estimates of the thermal conductivity", "method": {"name": "Christoffel's equation for sound, starting from the crystal as relaxed in revPBE", "program": "dft", "run_in": "revPBE", "by_quantity": ["Debye temperature, longitudinal speed of sound, transverse speed of sound: revPBE, from the elastic constants"], "in_general": "The elastic constants, from strained cells in the ground state's own method, give the speeds and the Debye temperature. Cahill's model gives the conductivity of a glass, and Slack's formula a rough one for the crystal, with no scattering calculated and the anharmonicity guessed from Poisson's ratio. In our test on 51 measured crystals, with r²SCAN's elastic constants, Slack's was typically off by a factor of 2.6, either way. The ground state's own program gives the stresses. Our own scripts fit the elastic constants to them, and apply the published formulas."}, "values": {"longitudinal_sound_speed_of_a_polycrystal_in_km/s": 2.62, "shear_sound_speed_of_a_polycrystal_in_km/s": 1.14, "Debye_mean_of_the_sound_speeds_in_km/s": 1.27, "highest_sound_speed_in_any_direction_in_km/s": 2.79, "lowest_sound_speed_in_any_direction_in_km/s": 0.91, "acoustic_impedance_of_a_polycrystal_in_MRayl": 30.3, "Debye_temperature_from_the_elastic_constants_in_K": 130, "least_lattice_thermal_conductivity_at_300_K_by_Cahill's_model_in_W/(m_K)": 0.31, "lattice_thermal_conductivity_at_300_K_by_Slack's_formula_in_W/(m_K)": null}, "structure": {"cell": {"a": 7.076, "c": 5.991}, "sites": [["Pd", "4a", 0, 0, 0.25], ["Pb", "8h", 0.1639, 0.6639, 0]], "relaxed_in": "revPBE", "starting_structure": "a measured one from the Crystallography Open Database"}, "notes_on_the_results": {"notes": ["Sound, from the elastic constants by the DFT code's revPBE: in a polycrystal 2.62 km/s lengthwise and 1.14 in shear, from a bulk modulus of 59.5 GPa, a shear modulus of 14.9 GPa and a density of 11.53 g/cm³. Its acoustic impedance is 30.3 MRayl.", "The three waves' speeds in km/s are 2.79, 1.24 and 0.91 along a; 2.72, 0.91 and 0.91 along c. Over all directions they range from 0.91 to 2.79.", "Debye temperature: 130 K, from a mean speed of 1.27 km/s, which is over the single crystal's directions and weights the slowest waves most.", "Cahill's model gives 0.31 W/(m K) at 300 K for the conductivity that its lattice would have as a glass, which is roughly the least that it could have.", "In revPBE it is a metal, whose electrons carry and scatter heat, so Slack's estimate is left out."]}, "run_times": {"this_calculation": ["revPBE relaxation in a fixed cell for the elastic constants, 4 runs (6 atoms, 12×12×12 k-mesh): from 14 s (3 steps) to 36 s (5 steps) on 16 vCPUs, summing to 1.7 min."]}}